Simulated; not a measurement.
{"formula": "NbIrGe", "space_group": "F-43m", "property": "large polarons", "method": {"name": "r²SCAN, by Fröhlich's model and Feynman's solution of it, from the band masses, the Born charges and the vibrations at Γ", "program": "dft", "known_error": "In our tests on six simple semiconductors and halides, the electrons' coupling lay within 20% of the value that follows from measurements in five (listed by Devreese, arXiv:cond-mat/0004497) and was half of it in CuCl (whose measured phonon we took from memory), and holes, edges of d or f bands and compounds of Pb, Bi or Po weren't tested."}, "notes": ["Spin–orbit coupling is left out. Where an edge is made of the levels of Ir, other than s levels, it can change that carrier's mass severalfold, and the other values change with the mass.", "Masses are in electron masses, at the polar phonons' energy from each band edge, and α is the Fröhlich coupling. The model leaves out short-range forces, which can trap a carrier whatever its α.", "The remaining notes are on the crystal's structure and ground state.", "In an intermetallic compound, boride, carbide or silicide of a transition metal, the gap in r²SCAN can be too wide as well as too narrow."], "caution": "Some of these results are doubtful; see the notes after them.", "structure": {"cell": {"a": 5.987}, "sites": [["Nb", "4a", 0, 0, 0], ["Ir", "4c", 0.25, 0.25, 0.25], ["Ge", "4b", 0.5, 0.5, 0.5]], "relaxed_in": "r²SCAN", "starting_structure": "a calculated one from the Alexandria database"}, "values": {"electron_frohlich_coupling": 0.18, "electron_polaron_binding_meV": 5.9, "electron_polaron_mass_m_e": 0.26, "hole_frohlich_coupling": 0.291, "hole_polaron_binding_meV": 9.6, "hole_polaron_mass_m_e": 0.76, "mean_longitudinal_polar_phonon_meV": 33}, "ground_state": {"method": "r²SCAN", "program": "dft", "energy_above_hull_meV_per_atom": 0, "magnetic_order": "none"}, "notes_on_the_results": {"notes": ["ε∞ is 18.93 and ε₀ is 28.0, and 1/ε∞ − 1/ε₀, as a mean over directions, is 0.0171. The longitudinal polar modes that screen most lie at about 33 meV.", "Electrons, at X: the conductivity mass is 0.25, and α uses ⟨√m⟩² = 0.27. Summed over the polar modes, α is 0.18, and with a mean phonon of 33 meV the length √(ħ/2mω) is 20.8 Å. The polaron is bound by 5.9 meV, and its mass is 0.26.", "Holes, at L: the conductivity mass is 0.72, and α uses ⟨√m⟩² = 0.70, over 2 bands. Summed over the polar modes, α is 0.29, and with a mean phonon of 33 meV the length √(ħ/2mω) is 12.9 Å. The polaron is bound by 9.6 meV, and its mass is 0.76. Another valley at W, 0.07 eV further from the gap, is left out.", "With so narrow a calculated gap, ε∞ and a light band's mass can be far off, and the polarons' values with them."]}, "run_times": {"this_property": ["r²SCAN DFPT Γ-point phonons, permittivity and Born charges with their ground state (3 atoms, 432 k-points, further k-points of its own for the field's response): 38 s on 4 vCPUs (Intel Xeon).", "r²SCAN single point with band energies, 5 runs (3 atoms, 432 k-points): from 6 s (bands at 13 k-points) to 7 s (bands at 35 k-points) on 4 vCPUs (Intel Xeon), summing to 32 s.", "Together these used 4.7 vCPU-minutes."]}}